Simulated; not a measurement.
{"formula": "La2Pt8Si", "space_group": "Amm2", "property": "plasma frequency and Fermi velocity", "method": {"name": "r²SCAN", "program": "The DFT code and BoltzTraP2 26.3.1", "known_error": "In our tests on 28 metals, its plasma frequencies missed the measured ones by 13% in the median and were mostly too high, most of all in the magnets Fe and FeSn, at 1.7 and 2.6 times the measured."}, "notes": ["BoltzTraP2 interpolated the bands from 1187 irreducible k-points. The sums over the Fermi surface are at 300 K, without spin–orbit coupling. The plasma frequency is Drude's, unscreened. All electrons are taken to have one mean free path λ, which isn't calculated. Correlations that make electrons heavier are left out."], "values": {"plasma_frequency_eV": 3.85, "rms_fermi_velocity_1e5_m_per_s": 5.13, "resistivity_times_mean_free_path_1e-16_ohm_m2": 17.8, "lowest_plasma_frequency_eV": 3.04, "highest_plasma_frequency_eV": 4.64, "resistivity_times_mean_free_path_along_best_axis_1e-16_ohm_m2": 12.4, "resistivity_times_mean_free_path_along_worst_axis_1e-16_ohm_m2": 27.6}, "structure": {"cell": {"a": 4.275, "b": 17.73, "c": 5.445}, "sites": [["La", "4d", 0, 0.1234, 0], ["Pt", "2a", 0, 0, 0.4925], ["Pt", "2b", 0.5, 0, 0.8557], ["Pt", "4d", 0, 0.2009, 0.5022], ["Pt", "4e", 0.5, 0.111, 0.4981], ["Pt", "4e", 0.5, 0.2504, 0.2541], ["Si", "2b", 0.5, 0, 0.2728]], "relaxed_in": "r²SCAN", "starting_structure": "a calculated one, made by putting other elements into a structure from the Materials Project or the Crystallography Open Database and relaxing it with the learned potential PET-OMat"}, "ground_state": {"method": "r²SCAN", "program": "dft", "energy_above_hull_meV_per_atom": 0, "magnetic_order": "none"}, "notes_on_the_results": {"notes": ["The plasma frequency is 4.64 eV along a, 3.71 along c and 3.04 along b, with a root mean square of 3.85. On their own k-mesh, these sums have 0.40 states per eV and atom at the Fermi level.", "The resistivity times λ is 12.4 × 10⁻¹⁶ Ω m² along a, 19.5 along c and 27.6 along b, with a harmonic mean of 17.8."]}, "run_times": {"this_property": ["r²SCAN single point with band energies, 8 runs (11 atoms, 240 k-points): from 16 s (bands at 79 k-points) to 39 s (bands at 320 k-points) on 16 vCPUs (AMD EPYC), summing to 4.0 min.", "BoltzTraP2, band interpolation and Boltzmann transport, 4 runs (11 atoms): from 3 s (4 bands, 79 irreducible k-points) to 9 s (6 bands, 1,187 irreducible k-points) on 4 vCPUs (Intel Xeon), summing to 19 s.", "Together these used 66 vCPU-minutes."]}}